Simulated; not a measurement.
{"material": "amorphous SiO₂/largely crystalline HfO₂ with an oxide layer of 50% Eu and 50% La", "family": "dipole layers between amorphous silica and largely crystalline hafnia", "design": {"dopant": "La", "codopant": "Eu", "share": 50}, "added_cations_1e14_per_cm2": {"Eu": 3.63, "La": 3.63}, "method": "Learned potentials made this structure. NEP89 quenched the two films, and PET-MAD relaxed them, and then, with every mass set to 25 u, melted the middle of the stack at 5000 K, held it at 3200 K for 4.5 ps, cooled it to 1400 K in 9 ps and then to 100 K, and relaxed it. r²SCAN in VASP at 420 eV (PAW, Γ point, dipole correction) then relaxed it for up to 12 steps, towards 0.12 eV/Å. Atoms tagged 0 stayed where the potentials put them, and those tagged 2 moved as one body. A threshold shift is the vacuum step of a blank, which is the same stack with a layer of HfO₂, less this stack's. The learned potential is poor for open 4f shells, so it melted Y in place of Eu, and only the DFT relaxation tells the two apart. There Eu is trivalent, with its 4f electrons held in the core, so their levels are left out of the gap. Our DFT code has no PAW file of Eu, Gd or Yb with 4f in the core, so VASP calculated these cells. The undoped ones are our DFT code's.", "check_against_measurements": "This method missed its check: for six elements, differences between mean shifts were 0.32 V off, where 0.25 was allowed and predicting no change gives 0.44. That supports a large change's direction, and not its size. The other quantities are unchecked. No measured shift was compared for Eu.", "limits": "There is no silicon channel, gate metal or fixed charge, and the layer was put at the interface by hand. The potentials have no explicit long-range electrostatics. PET-MAD's energies favour large dipoles more than r²SCAN's do, so it probably exaggerates differences between layers. The slab's free faces can set its gap. The melt's height is fixed by an assumed volume for each oxide, which the added thickness mostly repeats.", "note": "This is one small glass. Its step scatters from glass to glass by 0.6 to 1.2 V, depending on the layer, so only the mean of many is a prediction. A state's shares are of its weight inside VASP's PAW spheres, and another division would give other shares.", "zero_of_the_shifts": "The blank only adds HfO₂ to HfO₂, which should shift nothing, yet its vacuum step lies 0.26 ± 0.05 V from that of the stack with no layer, for an unknown cause. So the zero of these shifts is unsure by about that much, and those from the blank were mostly more negative than the measured ones.", "threshold_shift_of_all_cells_V": {"mean": -0.536, "standard_error": 0.068, "cells": 127, "mean_from_the_stack_with_no_layer": -0.275}, "r2SCAN": {"vacuum_step_hafnia_less_silica_eV": 0.448, "slab_gap_eV": 3.678, "highest_filled_state_shares": {"Si": 0.0, "O": 0.94, "Hf": 0.06, "Eu": 0.0, "La": 0.0}, "lowest_empty_state_shares": {"Si": 0.25, "O": 0.53, "Hf": 0.02, "Eu": 0.06, "La": 0.13}, "threshold_shift_V": -1.992, "largest_force_left_eV_per_angstrom": 0.229, "dopants": {"Eu": {"effective_coordination_number": 5.23, "oxygen_bond_angstrom": 2.283, "share_of_its_oxygens_on_Si": 0.18, "share_of_its_oxygens_on_Hf": 0.65}, "La": {"effective_coordination_number": 4.36, "oxygen_bond_angstrom": 2.367, "share_of_its_oxygens_on_Si": 0.22, "share_of_its_oxygens_on_Hf": 0.61}}, "Si_O_Si_bridges": 43, "oxygens_on_one_Si": 10, "O_O_bonds": 0}, "structure_from_the_learned_potentials": {"cell_angstrom": [10.5, 10.5, 29.0], "elements": "Si O Si Si Si O O O O Si O O Si O O O O O Si O O Si O O Si Si O Si O Si O O O O Si O O Si O Si O O O Si Si O Si Si Si O Si O O O Si O O O O O O O O Si O O O O O Si O O Hf O Hf O O O O O O Hf O O O Hf Hf O Hf O O Hf Hf Hf O O Hf O Hf O O Hf Hf Hf O Hf O O O Hf O O Hf Hf Hf O O O O O O Hf O O Hf O O O O O O O O O O Hf O O Hf Hf O O O O Eu La Eu O O O La O O O O La La Eu O O O O Eu O", "tags": "00001001110001000001110011011001110110111000011011000011100110111100100022121212221221212222211121112112212222112212212112211122222111111211111111111111111111111111", "positions_angstrom": [[8.664, 9.329, 6.077], [10.185, 8.838, 6.016], [7.684, 6.596, 5.93], [7.259, 2.282, 8.356], [7.716, 7.817, 11.586], [2.057, 10.131, 5.998], [5.978, 1.662, 7.562], [2.454, 5.683, 10.931], [4.257, 7.323, 11.797], [2.821, 2.378, 8.928], [9.453, 3.037, 5.083], [3.985, 9.291, 7.473], [4.941, 5.082, 6.103], [9.773, 9.871, 9.629], [10.035, 4.465, 7.332], [1.264, 8.725, 8.061], [8.048, 9.364, 7.597], [1.68, 3.224, 8.129], [7.469, 8.053, 8.396], [1.636, 0.749, 12.707], [3.558, 7.294, 9.226], [1.469, 0.985, 11.157], [6.226, 5.941, 5.587], [8.746, 0.332, 5.466], [5.26, 4.36, 9.016], [3.825, 6.401, 10.539], [8.416, 2.32, 7.24], [9.173, 0.686, 10.381], [4.201, 3.174, 9.062], [5.539, 1.998, 6.016], [4.389, 0.881, 5.746], [0.173, 5.84, 12.191], [0.635, 7.65, 10.314], [7.982, 1.462, 9.576], [3.386, 0.126, 6.787], [10.485, 1.632, 10.663], [0.319, 5.042, 9.719], [2.026, 5.938, 5.95], [6.36, 8.614, 12.041], [4.811, 8.913, 11.697], [6.764, 3.705, 9.011], [6.88, 1.986, 5.093], [7.811, 8.13, 5.328], [4.512, 8.522, 8.774], [0.859, 4.606, 8.246], [8.556, 0.545, 11.864], [8.521, 10.118, 13.226], [1.22, 8.806, 6.44], [0.898, 6.143, 10.808], [5.025, 5.31, 10.326], [9.922, 4.499, 5.703], [8.8, 5.603, 5.308], [1.813, 5.718, 7.551], [5.887, 7.891, 8.255], [6.126, 5.812, 17.046], [9.702, 10.302, 14.302], [10.262, 4.958, 15.657], [4.932, 5.23, 7.706], [3.539, 5.602, 5.484], [1.699, 10.071, 10.34], [2.463, 2.06, 10.463], [0.9, 5.006, 5.187], [4.733, 9.392, 10.125], [0.711, 9.074, 9.547], [7.89, 8.025, 9.959], [8.756, 8.617, 12.572], [4.967, 3.49, 5.792], [1.839, 7.519, 5.697], [6.009, 1.758, 16.231], [8.409, 1.913, 5.669], [7.998, 6.759, 7.544], [3.024, 1.074, 8.03], [6.13, 5.23, 22.391], [7.242, 3.48, 22.101], [1.908, 1.353, 17.49], [9.963, 10.477, 21.903], [0.724, 5.155, 20.279], [7.572, 1.731, 23.915], [3.079, 0.237, 18.703], [4.764, 1.727, 23.867], [9.962, 3.473, 21.899], [3.466, 10.477, 23.49], [1.517, 10.41, 15.87], [1.994, 10.476, 22.098], [7.244, 10.482, 22.101], [1.573, 6.909, 19.652], [0.878, 1.727, 22.38], [8.335, 9.834, 19.765], [0.88, 8.727, 22.383], [2.322, 8.728, 23.913], [2.321, 1.73, 23.906], [8.718, 3.477, 23.488], [0.88, 5.226, 22.381], [10.133, 0.051, 19.811], [8.04, 9.488, 16.72], [5.793, 8.698, 20.24], [6.131, 8.731, 22.389], [7.582, 5.646, 16.399], [7.405, 8.728, 18.552], [3.337, 2.923, 18.166], [4.714, 10.48, 21.907], [4.849, 6.862, 19.839], [10.351, 3.368, 19.604], [8.717, 10.479, 23.49], [7.574, 5.228, 23.917], [10.022, 9.586, 16.141], [10.016, 1.728, 23.859], [4.764, 5.228, 23.866], [1.992, 6.977, 22.099], [6.128, 1.73, 22.39], [3.31, 7.809, 18.932], [3.332, 5.434, 19.812], [3.466, 6.976, 23.491], [3.464, 3.477, 23.49], [4.731, 0.024, 19.648], [9.961, 6.976, 21.899], [4.764, 8.727, 23.863], [0.52, 2.787, 17.748], [2.321, 5.227, 23.912], [5.838, 10.09, 18.08], [8.845, 7.417, 18.451], [8.72, 6.977, 23.491], [7.574, 8.733, 23.916], [5.509, 1.874, 19.971], [4.444, 3.746, 19.639], [0.906, 1.676, 20.26], [4.713, 6.978, 21.906], [10.016, 5.225, 23.856], [4.713, 3.477, 21.908], [1.993, 3.479, 22.094], [10.016, 8.722, 23.859], [4.035, 9.463, 15.441], [0.787, 8.73, 20.237], [5.888, 5.144, 20.266], [7.171, 0.145, 13.978], [0.036, 3.053, 15.468], [1.917, 8.228, 14.114], [7.242, 6.981, 22.106], [2.557, 10.026, 14.104], [9.526, 6.022, 17.298], [2.064, 2.478, 15.704], [10.081, 3.136, 13.556], [6.034, 7.045, 18.14], [1.02, 6.543, 17.845], [0.738, 6.407, 14.293], [7.464, 2.577, 17.996], [3.738, 3.927, 16.065], [8.723, 2.379, 15.979], [7.693, 6.276, 11.977], [0.158, 0.034, 17.879], [9.123, 3.994, 11.781], [7.277, 3.856, 12.9], [9.036, 4.428, 18.455], [5.513, 4.43, 17.762], [8.941, 1.892, 19.558], [5.906, 5.568, 13.523], [3.004, 7.605, 16.448], [7.089, 2.387, 14.466], [5.044, 6.216, 15.897], [5.195, 3.749, 14.469], [2.502, 5.643, 15.289], [10.207, 7.663, 15.842], [6.012, 10.187, 15.899], [4.083, 9.875, 12.693]]}, "structure_after_r2SCAN": {"cell_angstrom": [10.5, 10.5, 29.0], "elements": "Si O Si Si Si O O O O Si O O Si O O O O O Si O O Si O O Si Si O Si O Si O O O O Si O O Si O Si O O O Si Si O Si Si Si O Si O O O Si O O O O O O O O Si O O O O O Si O O Hf O Hf O O O O O O Hf O O O Hf Hf O Hf O O Hf Hf Hf O O Hf O Hf O O Hf Hf Hf O Hf O O O Hf O O Hf Hf Hf O O O O O O Hf O O Hf O O O O O O O O O O Hf O O Hf Hf O O O O Eu La Eu O O O La O O O O La La Eu O O O O Eu O", "tags": "00001001110001000001110011011001110110111000011011000011100110111100100022121212221221212222211121112112212222112212212112211122222111111211111111111111111111111111", "positions_angstrom": [[8.664, 9.329, 6.077], [10.185, 8.838, 6.016], [7.684, 6.596, 5.93], [7.259, 2.282, 8.356], [7.628, 7.738, 11.575], [2.057, 10.131, 5.998], [5.978, 1.662, 7.562], [2.359, 5.62, 10.803], [4.045, 7.323, 11.73], [2.814, 2.368, 8.944], [9.453, 3.037, 5.083], [3.985, 9.291, 7.473], [4.941, 5.082, 6.103], [9.766, 9.835, 9.537], [10.035, 4.465, 7.332], [1.264, 8.725, 8.061], [8.048, 9.364, 7.597], [1.68, 3.224, 8.129], [7.469, 8.053, 8.396], [1.507, 0.696, 12.697], [3.523, 7.292, 9.138], [1.438, 0.935, 11.143], [6.226, 5.941, 5.587], [8.746, 0.332, 5.466], [5.244, 4.362, 9.024], [3.706, 6.4, 10.457], [8.416, 2.32, 7.24], [9.187, 0.643, 10.309], [4.19, 3.175, 9.074], [5.539, 1.998, 6.016], [4.389, 0.881, 5.746], [0.05, 5.655, 12.115], [0.567, 7.585, 10.294], [7.99, 1.472, 9.556], [3.386, 0.126, 6.787], [10.487, 1.596, 10.578], [0.212, 5.005, 9.666], [2.026, 5.938, 5.95], [6.222, 8.448, 12.026], [4.693, 8.877, 11.709], [6.757, 3.715, 8.991], [6.88, 1.986, 5.093], [7.811, 8.13, 5.328], [4.512, 8.522, 8.774], [0.859, 4.606, 8.246], [8.572, 0.436, 11.759], [8.443, 10.075, 13.138], [1.22, 8.806, 6.44], [0.79, 6.063, 10.779], [4.96, 5.342, 10.306], [9.922, 4.499, 5.703], [8.8, 5.603, 5.308], [1.813, 5.718, 7.551], [5.887, 7.891, 8.255], [5.746, 5.641, 16.675], [9.582, 10.248, 14.268], [9.974, 4.604, 15.551], [4.932, 5.23, 7.706], [3.539, 5.602, 5.484], [1.672, 10.002, 10.357], [2.464, 1.997, 10.466], [0.9, 5.006, 5.187], [4.687, 9.379, 10.133], [0.689, 9.02, 9.546], [7.859, 8.01, 9.961], [8.655, 8.548, 12.545], [4.967, 3.49, 5.792], [1.839, 7.519, 5.697], [5.552, 1.729, 15.91], [8.409, 1.913, 5.669], [7.998, 6.759, 7.544], [3.024, 1.074, 8.03], [5.694, 5.002, 22.097], [6.806, 3.252, 21.806], [1.526, 1.021, 17.393], [9.527, 10.25, 21.609], [0.313, 4.922, 19.99], [7.136, 1.503, 23.62], [2.74, -0.086, 18.522], [4.327, 1.499, 23.572], [9.526, 3.245, 21.605], [3.03, 10.249, 23.196], [1.278, 9.828, 15.894], [1.558, 10.248, 21.804], [6.807, 10.254, 21.807], [1.145, 6.691, 19.391], [0.442, 1.499, 22.086], [7.924, 9.519, 19.531], [0.444, 8.499, 22.088], [1.885, 8.5, 23.618], [1.885, 1.502, 23.612], [8.282, 3.249, 23.194], [0.444, 4.998, 22.087], [9.668, -0.176, 19.567], [7.715, 9.232, 16.491], [5.382, 8.453, 19.93], [5.695, 8.503, 22.095], [7.232, 5.305, 16.174], [6.99, 8.485, 18.276], [2.985, 2.571, 17.971], [4.278, 10.252, 21.612], [4.446, 6.611, 19.558], [9.943, 3.131, 19.36], [8.281, 10.252, 23.195], [7.138, 5.0, 23.623], [9.712, 9.27, 16.006], [9.579, 1.5, 23.565], [4.328, 5.001, 23.571], [1.556, 6.749, 21.805], [5.691, 1.502, 22.096], [2.896, 7.544, 18.705], [2.914, 5.191, 19.572], [3.03, 6.748, 23.197], [3.028, 3.249, 23.196], [4.414, -0.186, 19.408], [9.525, 6.748, 21.605], [4.328, 8.499, 23.568], [0.196, 2.574, 17.53], [1.885, 4.999, 23.617], [5.579, 10.033, 17.846], [8.357, 7.112, 18.216], [8.284, 6.75, 23.196], [7.138, 8.506, 23.622], [5.14, 1.672, 19.771], [3.99, 3.524, 19.426], [0.513, 1.428, 19.963], [4.277, 6.75, 21.612], [9.58, 4.997, 23.562], [4.277, 3.25, 21.613], [1.557, 3.251, 21.8], [9.58, 8.495, 23.564], [3.764, 9.287, 15.329], [0.355, 8.506, 19.957], [5.472, 4.892, 19.952], [7.047, 0.116, 13.756], [-0.37, 2.692, 15.408], [1.72, 7.998, 13.94], [6.806, 6.753, 21.812], [2.27, 9.821, 14.088], [9.111, 5.757, 17.079], [1.65, 1.938, 15.5], [9.33, 2.892, 13.534], [5.552, 6.867, 17.79], [0.571, 6.405, 17.589], [0.512, 6.135, 14.264], [6.978, 2.394, 17.845], [3.46, 3.427, 15.779], [8.363, 2.058, 15.986], [7.637, 6.184, 11.909], [-0.274, -0.136, 17.654], [8.824, 3.919, 11.628], [6.836, 3.664, 12.337], [8.631, 4.174, 18.251], [4.991, 4.331, 17.391], [8.54, 1.642, 19.309], [5.557, 5.444, 13.18], [2.871, 7.378, 16.304], [6.928, 2.397, 14.209], [4.909, 6.224, 15.411], [4.924, 3.651, 14.119], [2.299, 5.314, 15.26], [9.667, 7.359, 15.577], [5.751, 10.107, 15.607], [3.938, 9.8, 12.72]]}, "run_times": ["melt and quench of 2 cells with the learned potential PET-MAD, 64 runs (164 atoms): 2,066 to 4,894 s each on 4 vCPUs (AMD EPYC, Intel Xeon).", "r²SCAN relaxation in VASP, 127 runs (164 atoms): 2,316 to 6,812 s each on 16 vCPUs (AMD EPYC, Intel Xeon).", "HSE06 single point in VASP, 4 runs (164 atoms): 1,960 to 2,099 s each on 16 vCPUs (AMD EPYC)."]}